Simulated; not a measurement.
{"formula": "Ca2Sn", "space_group": "Pnma", "property": "doping limits", "method": {"name": "r²SCAN supercells of the charged native defects, at one k-point, corrected for their size, and set against HSE06's band edges", "program": "VASP 6.6.1, with our DFT code for the band edges and the permittivity, and pydefect 0.10.1 for the correction", "known_error": "Where two crystals' limits differed by 0.75 eV or more, the one with the lower value had reached the higher measured carrier density in 26 of 26 p-type pairs, mostly against three oxides, and 36 of 47 n-type ones, and in wide gaps the limits can be too hopeful by 0.7 eV or more."}, "notes": ["A limit is the Fermi level at which the first of these native defects costs nothing, and says nothing of whether a dopant dissolves or is shallow."], "caution": "The crystal's structure or ground state is in some doubt; see the notes after the results.", "structure": {"cell": {"a": 7.926, "b": 5.067, "c": 9.532}, "sites": [["Ca", "4c", 0.0216, 0.25, 0.1839], ["Ca", "4c", 0.1574, 0.25, 0.5715], ["Sn", "4c", 0.2508, 0.25, 0.8921]], "relaxed_in": "r²SCAN", "starting_structure": "a calculated one from the Materials Project"}, "values": {"host_band_gap_eV": 0.39, "p_type_limit_above_valence_band_eV": -0.89, "n_type_limit_below_conduction_band_eV": -0.68, "growth_for_these_limits": "the best for each doping"}, "ground_state": {"method": "r²SCAN", "program": "our DFT code", "energy_above_hull_meV_per_atom": 0, "magnetic_order": "none"}, "notes_on_the_results": {"notes": ["The limits are from vacancies of Ca and Sn; interstitial Ca and Sn; the antisites Sn on Ca and Ca on Sn. Net charges are in brackets, with any spin. With its electrons paired, each is taken at its usual charges, or, if it has none, at growing charges of both signs, up to one that is too great for it, and beyond 4 only as far as its ions' full charges lead. Unpaired electrons are tried where one of those states has a level for them. A listed state needn't be the defect's stable one anywhere in the gap, and at a high charge may include carriers that the host traps beside it. The supercell has 48 atoms, and its images lie 12.4 Å apart. There, at one mean-value k-point, away from Γ, VASP relaxed 77 defect structures with PBEsol, and then, with r²SCAN, each defect's best at each charge that it held. A relaxation stops, often at its first step in the second functional, once it is predicted to gain under 4 meV more in the first or 8 meV in the second, and that gain is counted. One that runs out of steps may have up to 50 meV left. The size correction (after Kumagai and Oba) uses a static permittivity of 22 to 26 by axis, from our DFT code's perturbation theory with r²SCAN. That functional gives this crystal a direct gap of only 0.31 eV, so the permittivity is a rough one, from a coarse k-mesh that avoids the points of high symmetry.", "Aligned by the mean electrostatic potential, HSE06's valence-band top lies 0.03 eV below r²SCAN's, and its conduction-band bottom 0.04 eV above r²SCAN's, whose gap is 0.32 eV with the supercell's settings. These values leave out spin–orbit coupling, which hardly changes the ground state's gap. The chemical potentials are bounded by the crystal's competing phases, calculated in our DFT code with r²SCAN at 0 K. Any lower form of its own formula is ignored.", "p-type limit: −0.89 eV, counted from the valence-band top into the gap, and so inside the band. Only with the Fermi level there would the Sn vacancy (2+) and Sn on Ca (2+) cost nothing. This is in the growth that favours p-type doping most, with chemical potentials, counted from the elements at 0 K, of −0.65 eV for Ca and −1.00 eV for Sn.", "In that growth, with the Fermi level at the valence-band top, the formation energies, in the order in which the donors would pin it, are 1.78 eV for the Sn vacancy (2+), 1.78 eV for Sn on Ca (2+), 4.09 eV for Ca on Sn (4+), 3.50 eV for Ca on Sn (3+, spin 1/2), 2.36 eV for interstitial Ca (2+), 2.75 eV for interstitial Sn (2+), 1.53 eV for Sn on Ca (+, spin 1/2), 3.28 eV for Ca on Sn (2+, spin 1), 1.77 eV for the Sn vacancy (+, spin 1/2), 2.45 eV for interstitial Sn (+, spin 1/2) and 3.52 eV for Ca on Sn (+, spin 1/2). Where a defect costs more at a greater charge, by these energies it never takes that charge with the Fermi level in the gap. Around the Sn vacancy (2+), its 9 nearest Ca (at first 3.14 to 3.69 Å away) move by up to 0.2 Å outwards and 0.2 Å inwards.", "n-type limit: −0.68 eV, counted from the conduction-band bottom into the gap, and so inside the band. Only with the Fermi level there would the Ca vacancy (2−) cost nothing. This is in the growth that favours n-type doping most, with chemical potentials, counted from the elements at 0 K, of 0.00 eV for Ca and −2.30 eV for Sn, in equilibrium with elemental Ca.", "In that growth, with the Fermi level at the conduction-band bottom, the formation energies, in the order in which the acceptors would pin it, are 1.36 eV for the Ca vacancy (2−), 4.66 eV for Sn on Ca (4−), 4.13 eV for Sn on Ca (3−, spin 1/2), 3.26 eV for interstitial Sn (2−), 3.68 eV for Sn on Ca (2−), 3.41 eV for interstitial Sn (−, spin 1/2) and 3.55 eV for Sn on Ca (−, spin 1/2). Where a defect costs more at a greater charge, by these energies it never takes that charge with the Fermi level in the gap. Around the Ca vacancy (2−), its 5 nearest Sn (at first 3.32 to 3.69 Å away) move about 0.2 Å outwards, and its 6 nearest Ca (at first 3.72 to 3.85 Å away) move by up to 0.1 Å outwards and 0.4 Å inwards.", "The Sn vacancy (4+), the Sn vacancy (3+), interstitial Sn (4+), interstitial Sn (3+), Sn on Ca (4+), Sn on Ca (3+), Ca on Sn (6+) and Ca on Sn (5+) are left out, since each doesn't hold that charge here, and takes electrons from the valence band or from distant atoms. The Sn vacancy (4−), the Sn vacancy (2−), the Sn vacancy (3−), the Sn vacancy (−), interstitial Sn (4−), interstitial Sn (3−), Sn on Ca (6−), Sn on Ca (5−), Ca on Sn (2−) and Ca on Sn (−) are left out, since each doesn't hold that charge here, and gives electrons to the conduction band or to distant atoms. A hole or an electron in a wide orbital that is made of a band's own states is taken to move with that band's edge from r²SCAN to HSE06. The formation energies above include that change, which is 0.07 eV for interstitial Sn (2+), 0.07 eV for Sn on Ca (2+), 0.03 eV for interstitial Sn (−, spin 1/2), 0.08 eV for Sn on Ca (4−) and 0.04 eV for Sn on Ca (3−, spin 1/2). Far inside a band, a charge state that wasn't calculated can form first. So may one that the defect doesn't hold at the band's edge. Such a limit can therefore be too hopeful, by up to about 1 eV.", "The remaining notes are on the crystal's structure and ground state.", "In r²SCAN, a gap as narrow as this crystal's is often half the real one, or less."]}, "run_times": {"this_property": ["Our DFT code, r²SCAN single point (12 atoms, 45 k-points): 11 s on 4 vCPUs (AMD EPYC).", "Our DFT code, HSE06 single point with band energies (12 atoms, 54 k-points, bands at 3 k-points): 4.5 min on 16 vCPUs (AMD EPYC).", "Our DFT code, r²SCAN single point with band energies (12 atoms, 54 k-points, bands at 4 k-points): 12 s on 4 vCPUs (AMD EPYC).", "Our DFT code, r²SCAN DFPT permittivity and Born charges with their ground state (12 atoms, 45 k-points): 3.5 min on 16 vCPUs (AMD EPYC).", "Our DFT code, r²SCAN DFPT Γ-point phonons with their ground state (12 atoms, 45 k-points): 17 min on 16 vCPUs (AMD EPYC).", "pydefect, finite-size charge corrections, 96 runs: 1 to 3 s each on 4 vCPUs (AMD EPYC), summing to 3.2 min.", "Its runs, timed or not, include those on the perfect crystal, and any on an element, but not those behind its hull of competing phases."]}}